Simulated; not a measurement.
{"formula": "C7H16N2O9", "space_group": "P2_12_12", "property": "refractive index and optical absorption", "method": {"name": "r²SCAN+rVV10 by independent particles, moved to HSE06's gap, without excitons, local fields, phonons or spin–orbit coupling", "program": "dft", "known_error": "In our tests on three crystals of molecules or rare-gas atoms the refractive index was 6 to 9% too high, partly because their relaxed cells are denser than the measured ones."}, "notes": ["Local fields, which are strong in a molecule or a molecular ion, would lower the index most along its bonds, and can halve the birefringence, though they hardly changed a carbonate's.", "The onsets rest on HSE06's gap, which is too narrow in such crystals, and leave out excitons, which lower a real edge and so take back much of that error, or reverse it. In our two tests, that gap lay 0.3 and 0.4 eV above the measured edge of absorption.", "Coordinates of k are in the reciprocal axes of the conventional cell.", "The remaining notes are on the crystal's structure and ground state.", "In a crystal of molecules, the gap in r²SCAN+rVV10 was typically 35 to 45% narrower than by G₀W₀ in our tests."], "caution": "Some of these results are doubtful; see the notes after them.", "structure": {"cell": {"a": 6.253, "b": 16.39, "c": 5.609}, "sites": [["C", "2a", 0, 0, 0.1056], ["C", "4c", 0.1398, 0.9476, 0.9462], ["C", "4c", 0.1712, 0.6885, 0.2834], ["C", "4c", 0.1923, 0.7259, 0.5353], ["H", "4c", 0.0599, 0.5428, 0.4712], ["H", "4c", 0.0459, 0.9035, 0.8458], ["H", "4c", 0.0991, 0.0388, 0.2199], ["H", "4c", 0.0689, 0.3891, 0.0255], ["H", "4c", 0.1385, 0.437, 0.7753], ["H", "4c", 0.1955, 0.7005, 0.8703], ["H", "4c", 0.225, 0.9861, 0.8194], ["H", "4c", 0.2462, 0.847, 0.1494], ["O", "2b", 0, 0.5, 0.5748], ["O", "4c", 0.1343, 0.6139, 0.2612], ["O", "4c", 0.1895, 0.6716, 0.7063], ["O", "4c", 0.1916, 0.7385, 0.1148], ["O", "4c", 0.2085, 0.7994, 0.5627], ["N", "4c", 0.1968, 0.402, 0.9152]], "relaxed_in": "r²SCAN+rVV10", "starting_structure": "a measured one from the Crystallography Open Database"}, "values": {"refractive_index_at_long_wavelengths": 1.55, "electronic_permittivity": 2.41, "refractive_index_at_589_nm": 1.57, "refractive_index_at_589_nm_by_polarisation": {"along a": 1.46, "along b": 1.66, "along c": 1.57}, "birefringence_at_long_wavelengths": 0.186, "birefringence_at_589_nm": 0.198, "abbe_number": 60, "onset_of_direct_absorption_at_1_per_μm_eV": 5.46, "onset_above_band_gap_eV": 0.31, "onset_of_direct_absorption_at_10_per_μm_eV": 6.43, "direct_absorption_at_589_nm_per_μm": 0, "efficiency_of_an_ideal_solar_cell_0.5_μm_thick_by_direct_absorption_percent": 0.0}, "ground_state": {"method": "r²SCAN+rVV10", "program": "dft", "energy_above_hull_meV_per_atom": 110, "magnetic_order": "none"}, "notes_on_the_results": {"notes": ["Every transition is moved up by 1.36 eV, which makes the least direct gap 5.32 eV, as in HSE06. The band gap in HSE06 is 5.15 eV, and without phonons nothing is absorbed between the two.", "The transition across r²SCAN+rVV10's least direct gap, at the zone-boundary point k = (0, 0, 0.5), is forbidden or nearly so: its Kane energy 2|p|²/m is under 0.01 eV. The first transition at that point whose mean Kane energy is 1 eV or more lies 1.73 eV higher.", "Some polarisation reaches 1 per μm at 5.43 eV, but from 5.53 to 6.17 eV none does, and only at 6.35 eV do they all. By axis, it is first reached at 6.23 eV along a, 6.17 eV along b and 5.43 eV along c. In between, the strongest absorption falls back to 0.09 per μm, at 5.84 eV.", "Up to 12 eV, the mean ε₂, smoothed by 0.1 eV, has peaks of 1.1 at 6.6 eV, 1.6 at 7.1 eV, 1.8 at 9.4 eV and 1.9 at 10.3 eV.", "A weaker band lies below the main absorption, and the onset at 1 per μm may be either's.", "The remaining notes are on the crystal's structure and ground state.", "Its volume ends 7% smaller and its cell's a ends 8% shorter than in the measured structure from which it began. The calculation leaves out thermal and zero-point expansion."]}, "run_times": {"this_property": ["HSE06 single point with band energies (68 atoms, 12 k-points, bands at 6 k-points): 27 s on 16 vCPUs (AMD EPYC).", "r²SCAN+rVV10 single point with independent-particle optics (68 atoms, 32 k-points, 16-point k-mesh for the optics, 258 bands, k·p interpolation between the k-points): 38 s on 16 vCPUs (AMD EPYC).", "r²SCAN+rVV10 single point with independent-particle optics (68 atoms, 32 k-points, 1 k-point for the optics, 98 empty bands): 36 s on 16 vCPUs (AMD EPYC).", "Together these used 27 vCPU-minutes."]}}